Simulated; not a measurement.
{"material": "amorphous B₆₀N₃₀C₁₀ at 2.279 g/cm³", "family": "covalent amorphous films", "design": {"base": "B", "second": "N", "second_percent": 30, "third": "C", "third_percent": 10, "fourth": null, "fourth_percent": 0, "packing": 71}, "nominal_atomic_percent": {"B": 60.0, "C": 10.0, "N": 30.0}, "method": "One cell of this glass, which learned potentials quenched from the melt and DFT then relaxed. One cell's values scatter about the glass's. Springs hindered gas molecules from forming while it was hot, and where there is Si they also hinder any O from bonding to C or H. The density is an input. So fast a quench leaves far more dangling bonds than a real film has, and the composition may really crystallise or unmix. VASP then calculated the cells in r²SCAN+rVV10 at one k-point, without spin. A cell counts as relaxed if no force is over 0.15 eV/Å. A learned potential proposes how the ions follow a strain or a field, and directions in which it slides are pinned. That can leave one cell's modulus a fifth too high. The moduli are Voigt's averages, an upper bound. Neighbours are counted within 0.4 Å of the sum of their covalent radii but not across four-membered rings, and their means are over the atoms other than hydrogen. The mean bond length averages each kind of bond's median, and leaves out bonds to hydrogen. The formation energy is from the elements' crystals and molecules, whose runs had their own cutoff and k-meshes, with no correction. The electrons' responses are plain r²SCAN's. The spectrum is of independent electrons on a finer mesh, with the empty bands raised by HSE06's shift. The index is at 633 nm, from ε∞ in a finite field, with that spectrum's dispersion. A defect's absorption can pull a cell's index below √ε∞.", "check_against_measurements": {"summary": "Against measurements on deposited films, at their measured densities, this method's mean error, and its root-mean-square error in a change, were: Young's modulus 15% high and 31% (9 cases, and 4 with no value); index 31% high and 76% (10 cases, and 7 with no value); dielectric constant κ 4% low and 23% (13 cases, and 1 with no value). Over amorphous materials of all sorts, they were 1% high and 2% for 50 bond lengths, and 1% high and 13% for 53 coordination numbers. The index did no better than predicting no change. No formation energy or thermal conductivity was compared.", "properties": {"Young's modulus": {"bar": "missed, with an error in a change of 31%, against a bar of 22% and 143% for predicting no change", "least_change_taken_as_resolved": "37%"}, "dielectric constant κ": {"bar": "missed, with an error in a change of 23%, against a bar of 15% and 40% for predicting no change", "least_change_taken_as_resolved": "27%"}, "mean bond length": {"bar": "missed, with an error in a change of 2.7% among films, against a bar of 2% and 22% for predicting no change", "least_change_taken_as_resolved": "4%"}, "mean coordination number": {"bar": "missed, with an error in a change of 13% (15% among films), against a bar of 10% and 69% for predicting no change", "least_change_taken_as_resolved": "17%"}}, "failed": {"refractive index": "an error in a change of 76%, against a bar of 3.5% and 18% for predicting no change"}}, "atoms_in_the_cell": {"B": 60, "C": 10, "N": 30}, "density_g_per_cm3": 2.279, "mean_coordination": 3.46, "mean_bond_length_angstrom": 1.574, "formation_energy_ev_per_atom": -0.394, "pressure_gpa": -7.417, "hse06_gap_between_levels_at_gamma_ev": 1.023, "failures": ["It gave no elastic constants. The learned potential, which proposes the ions' moves, kept sliding into other minima.", "It gave no response to a field. Its ε∞ was very uneven or far too large, as a level in the gap can make it, and is left out."], "structure_from_the_learned_potential": {"cubic_cell_side_angstrom": 9.533, "positions_angstrom": {"B": [[8.852, 0.01, 3.02], [3.343, 5.03, 1.685], [0.469, 0.555, 7.023], [2.469, 1.879, 4.293], [1.259, 4.764, 2.621], [8.01, 3.459, 7.911], [5.472, 7.821, 5.693], [5.59, 5.453, 4.808], [4.496, 0.189, 0.178], [0.95, 7.514, 7.94], [5.707, 2.718, 5.469], [4.988, 2.509, 1.085], [7.94, 6.714, 5.156], [2.809, 2.248, 9.308], [6.825, 1.129, 0.324], [7.166, 7.36, 8.014], [0.522, 4.968, 4.951], [7.656, 4.208, 4.794], [9.242, 5.688, 8.851], [4.627, 4.124, 0.982], [0.437, 3.412, 0.526], [3.416, 2.705, 6.713], [8.263, 6.29, 7.394], [9.016, 4.777, 7.398], [6.172, 6.075, 8.65], [7.92, 2.721, 4.061], [2.002, 5.603, 6.673], [1.917, 0.642, 5.996], [6.329, 7.665, 3.469], [1.496, 6.91, 0.808], [8.169, 9.263, 4.693], [7.167, 3.012, 2.5], [0.929, 3.064, 6.273], [3.483, 1.04, 2.145], [4.166, 6.355, 2.917], [9.097, 2.581, 2.695], [4.42, 5.713, 6.739], [3.05, 5.019, 4.691], [3.174, 7.927, 6.648], [8.508, 1.822, 8.115], [1.545, 9.31, 3.273], [8.066, 5.384, 2.886], [6.481, 8.501, 8.864], [8.159, 1.358, 5.203], [8.638, 7.851, 6.867], [8.619, 9.118, 8.968], [4.615, 8.452, 1.923], [6.568, 0.377, 4.735], [2.689, 6.57, 2.018], [0.106, 7.181, 2.533], [7.646, 6.85, 0.899], [4.406, 3.994, 8.717], [2.629, 8.239, 1.193], [6.062, 0.663, 2.704], [6.131, 4.881, 1.305], [6.65, 4.296, 7.146], [1.1, 1.144, 1.434], [9.132, 2.036, 6.584], [4.45, 0.527, 6.08], [3.424, 3.497, 2.261]], "C": [[0.123, 8.836, 7.85], [5.294, 5.06, 7.885], [7.121, 9.069, 3.349], [8.572, 5.401, 4.446], [1.425, 2.198, 0.37], [0.771, 4.622, 6.485], [6.261, 4.24, 5.553], [9.027, 4.182, 9.021], [6.676, 1.894, 4.586], [6.377, 1.919, 1.633]], "N": [[6.378, 6.831, 4.803], [0.313, 3.747, 2.068], [1.7, 4.825, 4.095], [8.315, 6.614, 2.151], [7.743, 8.047, 0.039], [3.45, 3.054, 8.185], [3.918, 1.507, 0.634], [7.029, 4.454, 2.353], [6.568, 5.967, 0.488], [3.254, 4.981, 6.154], [5.228, 7.325, 2.62], [8.126, 0.934, 9.139], [9.416, 1.211, 2.299], [1.19, 6.24, 2.179], [4.314, 5.463, 4.051], [2.019, 7.048, 7.031], [3.189, 9.384, 6.476], [4.659, 0.193, 2.608], [1.906, 0.562, 4.409], [3.143, 2.318, 3.029], [2.228, 2.332, 5.847], [8.464, 8.051, 5.442], [5.538, 9.239, 5.569], [4.604, 2.021, 6.112], [3.949, 8.439, 0.559], [4.423, 7.18, 6.419], [0.341, 8.465, 3.048], [0.766, 6.63, 9.151], [2.191, 0.123, 1.957], [5.849, 0.199, 9.245]]}}, "structure_relaxed_by_dft": {"cubic_cell_side_angstrom": 9.533, "positions_angstrom": {"B": [[8.787, 0.006, 2.873], [3.337, 5.028, 1.546], [0.434, 0.439, 7.104], [2.491, 1.891, 4.282], [1.23, 4.774, 2.65], [8.061, 3.438, 8.073], [5.446, 7.795, 5.627], [5.625, 5.45, 4.752], [4.464, 0.207, 0.164], [0.998, 7.485, 7.98], [5.815, 2.73, 5.579], [4.96, 2.501, 1.112], [7.919, 6.703, 5.258], [2.797, 2.254, 9.297], [6.822, 1.136, 0.328], [7.117, 7.425, 8.021], [0.522, 4.989, 4.925], [7.712, 4.224, 4.761], [9.251, 5.645, 8.857], [4.633, 4.126, 1.005], [0.449, 3.375, 0.55], [3.463, 2.721, 6.719], [8.008, 6.203, 7.291], [8.963, 4.777, 7.378], [6.182, 6.085, 8.657], [8.013, 2.716, 4.067], [1.99, 5.589, 6.676], [1.932, 0.671, 5.978], [6.368, 7.649, 3.436], [1.49, 6.924, 0.804], [8.255, 9.261, 4.724], [7.141, 3.02, 2.562], [0.967, 3.065, 6.284], [3.473, 1.039, 2.131], [4.185, 6.377, 2.905], [9.152, 2.555, 2.733], [4.395, 5.717, 6.76], [3.061, 5.014, 4.683], [3.182, 7.928, 6.659], [8.524, 1.765, 8.12], [1.513, 9.349, 3.267], [8.04, 5.419, 2.919], [6.454, 8.563, 8.842], [8.357, 1.38, 5.188], [8.5, 7.859, 6.917], [8.603, 9.061, 9.031], [4.582, 8.41, 1.899], [6.498, 0.38, 4.656], [2.708, 6.532, 1.991], [0.095, 7.187, 2.571], [7.593, 6.876, 0.947], [4.404, 4.02, 8.736], [2.573, 8.253, 1.16], [6.04, 0.629, 2.602], [6.139, 4.874, 1.314], [6.942, 4.623, 7.065], [1.109, 1.142, 1.412], [9.309, 1.916, 6.601], [4.46, 0.538, 6.08], [3.457, 3.48, 2.23]], "C": [[0.091, 8.724, 7.891], [5.258, 5.101, 7.932], [7.129, 9.108, 3.321], [8.602, 5.456, 4.452], [1.417, 2.188, 0.347], [0.723, 4.62, 6.473], [6.299, 4.282, 5.545], [9.004, 4.155, 9.08], [6.813, 1.853, 4.778], [6.367, 1.94, 1.647]], "N": [[6.371, 6.837, 4.772], [0.347, 3.714, 2.08], [1.706, 4.79, 4.097], [8.293, 6.643, 2.183], [7.705, 8.055, 0.095], [3.458, 3.063, 8.19], [3.894, 1.515, 0.631], [7.012, 4.467, 2.397], [6.599, 5.946, 0.491], [3.241, 4.989, 6.149], [5.261, 7.311, 2.59], [8.125, 0.9, 9.148], [9.372, 1.199, 2.21], [1.187, 6.261, 2.234], [4.317, 5.447, 4.015], [2.035, 7.033, 7.056], [3.184, 9.405, 6.494], [4.66, 0.175, 2.566], [1.886, 0.582, 4.416], [3.164, 2.318, 3.042], [2.262, 2.347, 5.847], [8.394, 8.099, 5.492], [5.508, 9.229, 5.49], [4.656, 2.034, 6.14], [3.916, 8.458, 0.537], [4.427, 7.176, 6.404], [0.29, 8.513, 3.062], [0.757, 6.545, 9.131], [2.177, 0.137, 1.968], [5.822, 0.245, 9.249]]}}, "run_times": ["melt and quenches on learned NEPs in LAMMPS, and an anneal on PET-MAD-S 1.6, 6 runs (100 atoms): 4,791 to 4,851 s each on 4 vCPUs (AMD EPYC).", "r²SCAN+rVV10 relaxation in VASP, 6 runs (100 atoms): 427 to 2,133 s each on 16 vCPUs (AMD EPYC, Intel Xeon).", "r²SCAN response to a field in VASP, 3 runs (100 atoms): 792 to 1,108 s each on 16 vCPUs (AMD EPYC).", "r²SCAN+rVV10 force constants in VASP, 3 runs (100 atoms): 426 to 646 s each on 16 vCPUs (AMD EPYC, Intel Xeon).", "r²SCAN+rVV10 elastic constants in VASP, 5 runs (100 atoms): 464 to 1,351 s each on 16 vCPUs (AMD EPYC, Intel Xeon).", "HSE06 levels in VASP, 4 runs (100 atoms): 48 to 287 s each on 16 vCPUs (AMD EPYC).", "r²SCAN optical spectrum in VASP, 4 runs (100 atoms): 178 to 288 s each on 16 vCPUs (AMD EPYC, Intel Xeon).", "r²SCAN response to a field in VASP, with no result: 50 s on 16 vCPUs (Intel Xeon).", "r²SCAN+rVV10 elastic constants in VASP, with no result: 277 s on 16 vCPUs (AMD EPYC)."]}